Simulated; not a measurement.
{"formula": "In6S7", "space_group": "P2_1/m", "property": "surface energy and band edges", "of": {"face": "(1 0 1)", "termination": "half a plane of In, with S at 0.21 Å beneath it as cut"}, "method": {"name": "r²SCAN on a slab, with HSE06 for the band edges that are marked so", "program": "dft", "known_error": "In our tests on ten faces, ionisation energies were on average 0.4 eV off in HSE06 and 0.8 in r²SCAN, and up to 1.1 and 1.7 too low (MgO), and seven faces' affinities 0.3 and 0.4 eV off on average, and up to 0.9 and 1.2; the surface energy is untested."}, "notes": ["The cut leaves half of one plane on each side, and a face that ends in a whole plane can have very different values.", "The cut breaks 14.4 In–S (2.53 to 3.33 Å) bonds per nm², for the two new faces together.", "The slab is bare and stoichiometric. A learned potential (PET-OMat) chose its cut and starting positions, from which r²SCAN relaxed it, with its middle held. A reconstruction may have been missed."], "caution": "The crystal's structure or ground state is in some doubt; see the notes after the results.", "values": {"surface_energy_J_per_m2": 0.31, "ionisation_energy_eV": 5.04, "electron_affinity_eV": 4.58, "ionisation_energy_hse06_eV": 5.21, "electron_affinity_hse06_eV": 4.4, "gap_at_face_eV": 0.46, "tensile_surface_stress_averaged_over_directions_N_per_m": 0.3, "outer_atoms_move_out_from_slab_middle_A": {"In": -0.82}}, "structure": {"cell": {"a": 9.168, "b": 3.906, "c": 17.388, "beta": 101.98}, "sites": [["In", "2e", 0.0238, 0.25, 0.1035], ["In", "2e", 0.0711, 0.25, 0.6238], ["In", "2e", 0.327, 0.25, 0.969], ["In", "2e", 0.4718, 0.25, 0.7769], ["In", "2e", 0.6442, 0.25, 0.4531], ["In", "2e", 0.8172, 0.25, 0.6875], ["S", "2e", 0.1163, 0.25, 0.8485], ["S", "2e", 0.1671, 0.25, 0.4971], ["S", "2e", 0.2381, 0.25, 0.2285], ["S", "2e", 0.5371, 0.25, 0.0894], ["S", "2e", 0.5583, 0.25, 0.5898], ["S", "2e", 0.7511, 0.25, 0.324], ["S", "2e", 0.8314, 0.25, 0.9675]], "relaxed_in": "r²SCAN", "starting_structure": "a measured one from the Crystallography Open Database", "slab": {"atoms": 78, "thickness_A": 22.0, "surface_cell": {"a": 3.91, "b": 21.27, "gamma": 90.0}}}, "ground_state": {"method": "r²SCAN", "program": "dft", "energy_above_hull_meV_per_atom": 23, "magnetic_order": "none"}, "notes_on_the_results": {"notes": ["Relaxing forms new In–S bonds of 2.67 Å in place of severed ones.", "The remaining notes are on the crystal's structure and ground state.", "In r²SCAN, a gap as narrow as this crystal's is often half the real one, or less."]}, "run_times": {"this_property": ["The learned potential PET-OMat, first guess at the structure, which DFT may not use (26 atoms): 9 s on 4 vCPUs (Intel Xeon).", "The learned potential PET-OMat, screening and relaxations of candidate slabs, 3 runs (at most 128 atoms): from 3.0 min (1 face) to 10 min (13 faces) on 16 vCPUs (AMD EPYC), summing to 18 min.", "r²SCAN single point, 17 runs: from 21 s (26 atoms, 80 k-points) to 7.2 min (104 atoms, 16 k-points, cell with vacuum) on 16 vCPUs, summing to 30 min.", "r²SCAN single point (104 atoms, 42 k-points, cell with vacuum): 14 min on 32 vCPUs (AMD EPYC).", "r²SCAN relaxation in a fixed cell, 6 runs (cell with vacuum): from 1.9 min (26 atoms, 18 k-points, 8 steps) to 19 min (52 atoms, 18 k-points, 16 steps) on 16 vCPUs, summing to 55 min.", "r²SCAN single point with band energies, 4 runs: from 13 s (26 atoms, 42 k-points, bands at 1 k-point) to 7.3 min (78 atoms, 16 k-points, bands at 15 k-points, cell with vacuum) on 16 vCPUs (AMD EPYC), summing to 16 min.", "r²SCAN single point with band energies (26 atoms, 30 k-points, bands at 1 k-point): 39 s on 4 vCPUs (AMD EPYC).", "HSE06 single point with band energies (26 atoms, 30 k-points, bands at 2 k-points): 5.1 min on 32 vCPUs (AMD EPYC).", "HSE06 single point, 2 runs (52 atoms, 5 k-points, cell with vacuum): 49 min to 2.1 h each on 16 vCPUs.", "Together these used 89 vCPU-hours.", "These runs were for 4 cuts of its faces together."]}}